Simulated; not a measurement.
{"formula": "Fe6Si5", "space_group": "C2/m", "property": "plasma frequency and Fermi velocity", "method": {"name": "r²SCAN", "program": "The DFT code and BoltzTraP2 26.3.1", "known_error": "In our tests on 28 metals, its plasma frequencies missed the measured ones by 13% in the median and were mostly too high, most of all in the magnets Fe and FeSn, at 1.7 and 2.6 times the measured."}, "notes": ["BoltzTraP2 interpolated the bands from 4976 irreducible k-points. The sums over the Fermi surface are at 300 K, without spin–orbit coupling. The plasma frequency is Drude's, unscreened. All electrons are taken to have one mean free path λ, which isn't calculated. Correlations that make electrons heavier are left out.", "These are the figures of the magnetic order that is given, and can change much with that order.", "The remaining notes are on the crystal's structure and ground state.", "r²SCAN puts the magnetic metals Cr, Fe and Co too low in energy beside many of their compounds, so one that has been made can seem unstable, most of all where that element is among its competing phases.", "r²SCAN can give a metal moments that are too large, or that the real one lacks, and can choose the wrong order."], "structure": {"cell": {"a": 9.455, "b": 7.615, "c": 7.555, "beta": 109.43}, "sites": [["Fe", "4e", 0.25, 0.25, 0], ["Fe", "4g", 0, 0.2492, 0], ["Fe", "4i", 0.0728, 0, 0.774], ["Fe", "4i", 0.3761, 0, 0.4857], ["Fe", "8j", 0.2078, 0.2552, 0.3239], ["Si", "4i", 0.1325, 0, 0.4986], ["Si", "4i", 0.1593, 0, 0.1235], ["Si", "4i", 0.3517, 0, 0.9019], ["Si", "8j", 0.0509, 0.3053, 0.7136]], "relaxed_in": "r²SCAN", "starting_structure": "a guess, made by putting other elements into another crystal's structure, and relaxing or resizing it with learned potentials"}, "values": {"plasma_frequency_eV": 2.61, "rms_fermi_velocity_1e5_m_per_s": 2.55, "resistivity_times_mean_free_path_1e-16_ohm_m2": 23.5, "lowest_plasma_frequency_eV": 2.3, "highest_plasma_frequency_eV": 2.87, "resistivity_times_mean_free_path_along_best_axis_1e-16_ohm_m2": 20.2, "resistivity_times_mean_free_path_along_worst_axis_1e-16_ohm_m2": 28.3, "spin_polarisation_of_current_percent": 69}, "ground_state": {"method": "r²SCAN", "program": "dft", "energy_above_hull_meV_per_atom": 77, "magnetic_order": "ferromagnetic"}, "notes_on_the_results": {"notes": ["The plasma frequency is 2.87 eV along b, 2.63 at 7° from [10−1] and 2.30 at 6° from [101], with a root mean square of 2.61.", "The resistivity times λ is 20.2 × 10⁻¹⁶ Ω m² at 17° from c, 23.5 along b and 28.3 at 17° from the normal to the bc plane, with a harmonic mean of 23.5.", "The mean plasma frequency is 2.40 eV for the majority spin and 1.03 eV for the minority spin, which add in squares. In these sums the two spins have 0.18 and 0.29 states per eV and atom, with root-mean-square velocities of 3.79 and 1.28 × 10⁵ m/s. With one relaxation time, the current's spin polarisation is 69%, in favour of the majority spin."]}, "run_times": {"this_property": ["r²SCAN single point with band energies, 36 runs (22 atoms, 384 k-points, spin-polarised): from 61 s (bands at 293 k-points) to 1.7 min (bands at 234 k-points) on 16 vCPUs (AMD EPYC), summing to 50 min.", "BoltzTraP2, band interpolation and Boltzmann transport, 4 runs (22 atoms, 17 bands): from 6 s (88 irreducible k-points) to 17 s (1,715 irreducible k-points) on 4 vCPUs (AMD EPYC), summing to 36 s.", "BoltzTraP2, band interpolation and Boltzmann transport (22 atoms, 18 bands, 4,976 irreducible k-points): 67 s on 32 vCPUs (AMD EPYC).", "Together these used 14 vCPU-hours."]}}